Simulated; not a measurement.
{"formula": "Rb3La2NdS6", "space_group": "C2/m", "property": "Bader charges", "method": {"name": "r²SCAN+rVV10, with Bader's analysis of the density", "program": "our DFT code", "known_error": "In our tests on ten compounds of lanthanides with 4f in the core, our DFT code's charge on the lanthanide was 0.03 to 0.08 e higher than VASP's, and no other element's differed by more."}, "notes": ["A Bader charge is not an oxidation state: in a salt it's usually smaller, and in an alloy it also counts how the atoms share the space.", "Our own script averages the atoms' charges, and gives any maximum of the density on a bond between two like atoms of a non-metal or metalloid to those atoms.", "The remaining notes are on the crystal's structure and ground state.", "Nd is calculated as trivalent, with its 4f electrons held in the core, so their moment and levels are left out. Its PAW file is pslibrary's, regenerated with an added f projector that was set by agreement with VASP.", "The gap in r²SCAN+rVV10 is usually too narrow, but the 4f levels that are left out, above all Pr's and Tb's, can really lie inside a wide gap, and make the real one narrower still."], "structure": {"cell": {"a": 7.38, "b": 12.783, "c": 7.998, "beta": 107.92}, "sites": [["Rb", "2a", 0, 0, 0], ["Rb", "4g", 0, 0.3331, 0], ["La", "4h", 0, 0.1666, 0.5], ["Nd", "2d", 0, 0.5, 0.5], ["S", "4i", 0.2377, 0, 0.7007], ["S", "8j", 0.2315, 0.3353, 0.7007]], "relaxed_in": "r²SCAN+rVV10", "starting_structure": "a calculated one from the Alexandria database"}, "values": {"mean_charges_e": {"Rb": 0.8, "La": 1.92, "Nd": 1.97, "S": -1.37}, "mean_basin_volumes_Å3": {"Rb": 28.3, "La": 21.5, "Nd": 19.5, "S": 35.3}}, "ground_state": {"method": "r²SCAN+rVV10", "program": "our DFT code", "energy_above_hull_meV_per_atom": 1, "magnetic_order_without_4f_moments": "none"}, "run_times": {"this_property": ["Our DFT code, r²SCAN+rVV10 single point with Bader charges (12 atoms, 108 k-points): 15 s on 16 vCPUs (Intel Xeon)."]}}